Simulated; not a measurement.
{"formula": "Sc2AuGa", "space_group": "P4/mmm", "property": "plasma frequency and Fermi velocity", "method": {"name": "r²SCAN", "program": "The DFT code and BoltzTraP2 26.3.1", "known_error": "In our tests on 28 metals, its plasma frequencies missed the measured ones by 13% in the median and were mostly too high, most of all in the magnets Fe and FeSn, at 1.7 and 2.6 times the measured."}, "notes": ["BoltzTraP2 interpolated the bands from 600 irreducible k-points. The sums over the Fermi surface are at 300 K, without spin–orbit coupling. The plasma frequency is Drude's, unscreened. All electrons are taken to have one mean free path λ, which isn't calculated. Correlations that make electrons heavier are left out."], "values": {"plasma_frequency_eV": 4.24, "rms_fermi_velocity_1e5_m_per_s": 5.08, "resistivity_times_mean_free_path_1e-16_ohm_m2": 14.5, "lowest_plasma_frequency_eV": 4.13, "highest_plasma_frequency_eV": 4.43, "resistivity_times_mean_free_path_along_best_axis_1e-16_ohm_m2": 12.6, "resistivity_times_mean_free_path_along_worst_axis_1e-16_ohm_m2": 15.6}, "structure": {"cell": {"a": 3.329, "c": 6.907}, "sites": [["Sc", "2g", 0, 0, 0.2499], ["Au", "1c", 0.5, 0.5, 0], ["Ga", "1d", 0.5, 0.5, 0.5]], "relaxed_in": "r²SCAN", "starting_structure": "a calculated one from the Alexandria database"}, "ground_state": {"method": "r²SCAN", "program": "dft", "energy_above_hull_meV_per_atom": 23, "magnetic_order": "none"}, "notes_on_the_results": {"notes": ["The plasma frequency is 4.13 eV in the ab plane and 4.43 along c, with a root mean square of 4.24. On their own k-mesh, these sums have 0.51 states per eV and atom at the Fermi level.", "The resistivity times λ is 15.6 × 10⁻¹⁶ Ω m² in the ab plane and 12.6 along c, with a harmonic mean of 14.5."]}, "run_times": {"this_property": ["r²SCAN single point with band energies, 5 runs (4 atoms, 576 k-points): from 8 s (bands at 105 k-points) to 15 s (bands at 600 k-points) on 4 vCPUs (AMD EPYC), summing to 59 s.", "BoltzTraP2, band interpolation and Boltzmann transport, 3 runs (4 atoms, 4 bands): from 7 s (105 irreducible k-points) to 10 s (600 irreducible k-points) on 4 vCPUs (AMD EPYC), summing to 26 s.", "Together these used 5.7 vCPU-minutes."]}}